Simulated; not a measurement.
{"formula": "Hg4Br", "space_group": "C2/m", "property": "plasma frequency and Fermi velocity", "method": {"name": "r²SCAN+rVV10", "program": "The DFT code and BoltzTraP2 26.3.1", "known_error": "In our tests on 28 metals, its plasma frequencies missed the measured ones by 13% in the median and were mostly too high, most of all in the magnets Fe and FeSn, at 1.7 and 2.6 times the measured."}, "notes": ["BoltzTraP2 interpolated the bands from 440 irreducible k-points. The sums over the Fermi surface are at 300 K, without spin–orbit coupling. The plasma frequency is Drude's, unscreened. All electrons are taken to have one mean free path λ, which isn't calculated. Correlations that make electrons heavier are left out."], "structure": {"cell": {"a": 11.887, "b": 5.256, "c": 4.682, "beta": 112.9}, "sites": [["Hg", "4i", 0.2167, 0, 0.8166], ["Hg", "4i", 0.3895, 0, 0.5365], ["Br", "2a", 0, 0, 0]], "relaxed_in": "r²SCAN+rVV10", "starting_structure": "a calculated one from the Alexandria database"}, "values": {"plasma_frequency_eV": 4.08, "rms_fermi_velocity_1e5_m_per_s": 8.68, "resistivity_times_mean_free_path_1e-16_ohm_m2": 27.6, "lowest_plasma_frequency_eV": 2.76, "highest_plasma_frequency_eV": 5.63, "resistivity_times_mean_free_path_along_best_axis_1e-16_ohm_m2": 15.3, "resistivity_times_mean_free_path_along_worst_axis_1e-16_ohm_m2": 50.6}, "ground_state": {"method": "r²SCAN+rVV10", "program": "dft", "energy_above_hull_meV_per_atom": 14, "magnetic_order": "none"}, "notes_on_the_results": {"notes": ["The plasma frequency is 5.63 eV at 6° from [10−1], 3.24 along b and 2.76 at 23° from the normal to the ab plane, with a root mean square of 4.08. On their own k-mesh, these sums have 0.23 states per eV and atom at the Fermi level.", "The resistivity times λ is 15.3 × 10⁻¹⁶ Ω m² at 6° from [10−1], 42.7 along b and 50.6 at 23° from the normal to the ab plane, with a harmonic mean of 27.6.", "The remaining notes are on the crystal's structure and ground state.", "The crystal's relaxation began in space group P2/c with 10 atoms in the primitive cell, and ended within 0.03 Å of the higher symmetry of space group C2/m."]}, "run_times": {"this_property": ["r²SCAN+rVV10 single point with band energies, 3 runs (5 atoms, 320 k-points): from 9 s (bands at 163 k-points) to 16 s (bands at 440 k-points) on 16 vCPUs (Intel Xeon), summing to 40 s.", "BoltzTraP2, band interpolation and Boltzmann transport, 2 runs (5 atoms, 1 band): 5 s (163 irreducible k-points) and 7 s (440 irreducible k-points) on 4 vCPUs (AMD EPYC).", "Together these used 11 vCPU-minutes."]}}